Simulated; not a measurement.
{"formula": "BaP10", "space_group": "Cmc2_1", "property": "Seebeck coefficient against doping and temperature", "of": {"carriers": "holes"}, "method": {"name": "Boltzmann equation at a constant relaxation time, on r²SCAN's bands with spin–orbit coupling", "program": "The DFT code and BoltzTraP2 26.3.1", "known_error": "In our only tests with gaps over 1 eV in r²SCAN, on three oxides and TiCoSb, whose gaps reach 2.2 eV, it fell short of all 14 measured coefficients, typically by a third. Our checks add no k-points between the lines that a note describes, so a value can occasionally be off by several times what they show, above all where many bands cross near an edge, as in a supercell."}, "notes": ["Each mass is that of one parabolic band with as many holes and the same conductivity or Seebeck coefficient.", "The values without an axis are for grains of all orientations side by side.", "While one sign of carrier conducts, the coefficient depends on how the relaxation time changes with energy, and not on its length. The second set of values has scattering in proportion to the density of states, which in doped crystals missed measurements by more, nearly always falling short, and sometimes had the wrong sign.", "The highest power factor is sought among the dopings of 10¹⁷ to 10²¹ per cm³ that give the coefficient the carriers' own sign, and leave the Fermi level within 0.5 eV of the gap.", "Doping only moves the Fermi level in the static crystal's bands, which is crude at 10²¹ per cm³. Phonon drag and polarons are left out, and whether the crystal can be so doped or so heated isn't calculated.", "The remaining notes are on the crystal's structure and ground state.", "The gap in r²SCAN is typically 20 to 30% too narrow, by our tests."], "values": {"net_doping_per_cm3": [1e+18, 1e+19, 1e+20, 1e+21], "seebeck_coefficient_microvolt_per_K": {"300 K": [556, 360, 183, 51], "600 K": [667, 469, 276, 110], "900 K": [722, 531, 335, 154]}, "seebeck_coefficient_with_scattering_by_density_of_states_microvolt_per_K": {"300 K": [478, 281, 102, -19], "600 K": [582, 385, 192, 32], "900 K": [647, 452, 256, 81]}, "seebeck_coefficient_by_axis_microvolt_per_K": {"a": {"300 K": [639, 441, 241, 57], "600 K": [707, 509, 311, 128], "900 K": [746, 554, 356, 166]}, "b": {"300 K": [526, 330, 151, 47], "600 K": [643, 445, 254, 104], "900 K": [712, 523, 328, 159]}, "c": {"300 K": [549, 353, 176, 49], "600 K": [658, 460, 267, 98], "900 K": [709, 518, 322, 138]}}, "conductivity_over_relaxation_time_1e18_per_ohm_m_s": {"300 K": [0.028, 0.27, 2.6, 15], "600 K": [0.018, 0.18, 1.7, 12], "900 K": [0.012, 0.12, 1.2, 9.2]}, "conductivity_over_relaxation_time_by_axis_1e18_per_ohm_m_s": {"a": {"300 K": [0.014, 0.15, 1.8, 16], "600 K": [0.015, 0.15, 1.5, 13], "900 K": [0.012, 0.12, 1.2, 10]}, "b": {"300 K": [0.032, 0.32, 2.7, 11], "600 K": [0.017, 0.17, 1.5, 9.0], "900 K": [0.011, 0.1, 1.0, 7.3]}, "c": {"300 K": [0.036, 0.36, 3.3, 18], "600 K": [0.022, 0.22, 2.1, 14], "900 K": [0.014, 0.14, 1.4, 10]}}, "undoped_seebeck_coefficient_microvolt_per_K": {"900 K": -76}, "undoped_seebeck_coefficient_with_scattering_by_density_of_states_microvolt_per_K": {"900 K": 206}, "undoped_seebeck_coefficient_by_axis_microvolt_per_K": {"a": {"900 K": -16}, "b": {"900 K": -162}, "c": {"900 K": -55}}, "undoped_conductivity_over_relaxation_time_1e18_per_ohm_m_s": {"900 K": 0.0015}, "undoped_conductivity_over_relaxation_time_by_axis_1e18_per_ohm_m_s": {"a": {"900 K": 0.0014}, "b": {"900 K": 0.0014}, "c": {"900 K": 0.0017}}, "undoped_carriers_of_each_sign_per_cm3": {"900 K": 5.7e+16}, "fermi_level_below_the_valence_band_top_eV": {"300 K": [-0.1, -0.04, 0.03, 0.15], "600 K": [-0.28, -0.16, -0.03, 0.12], "900 K": [-0.49, -0.31, -0.13, 0.08]}, "conductivity_mass_in_electron_masses": {"300 K": [1.0, 1.0, 1.1, 1.9], "600 K": [1.6, 1.6, 1.6, 2.4], "900 K": [2.3, 2.3, 2.4, 3.1]}, "seebeck_mass_in_electron_masses": {"300 K": [1.6, 1.6, 1.8, 1.7], "600 K": [1.9, 1.9, 2.0, 2.0], "900 K": [2.1, 2.1, 2.1, 2.1]}, "highest_power_factor_over_relaxation_time_1e10_W_per_m_K2_s": {"300 K": 9.3, "600 K": 17, "900 K": 22}, "doping_at_that_power_factor_per_cm3": {"300 K": 2e+20, "600 K": 4e+20, "900 K": 7e+20}, "seebeck_coefficient_at_that_power_factor_microvolt_per_K": {"300 K": 141, "600 K": 173, "900 K": 182}, "gap_of_these_bands_eV": 1.46}, "structure": {"cell": {"a": 6.485, "b": 12.864, "c": 12.119}, "sites": [["Ba", "4a", 0, 0.1868, 0], ["P", "4a", 0, 0.0682, 0.4482], ["P", "4a", 0, 0.0907, 0.726], ["P", "4a", 0, 0.1879, 0.5779], ["P", "4a", 0, 0.3901, 0.4005], ["P", "4a", 0, 0.4087, 0.2234], ["P", "4a", 0, 0.4471, 0.9404], ["P", "8b", 0.2453, 0.3746, 0.8409], ["P", "8b", 0.2496, 0.0228, 0.1906]], "relaxed_in": "r²SCAN", "starting_structure": "a calculated one from the Materials Project"}, "ground_state": {"method": "r²SCAN", "program": "dft", "energy_above_hull_meV_per_atom": 0, "magnetic_order": "none"}, "notes_on_the_results": {"notes": ["The bands have a gap of 1.46 eV, against a gap of 1.47 eV without spin–orbit coupling.", "The sums count the calculated bands' states within 1.2 eV of the band edges, with BoltzTraP2's limit on the Fermi function's argument (fd._FD_XMAX) set to 60. For the second set, our script finds the mean squared velocity at each energy in bins of 0.005 meV, on up to eight randomly shifted k-meshes.", "BoltzTraP2 interpolated the bands from 357 k-points that symmetry leaves distinct, and misses further points near the edges by about 1 meV. The crystal's lattice planes lie up to 12.1 Å apart, so each k-point near a band edge was put on a line of 12 across the zone, at right angles to those planes. As a check, the sums were repeated with lines of half as many, and with a Fourier series that is smoother from one line to the next, each time with other random shifts. That changes the given tables of Seebeck coefficients and conductivities by 3% or less, with a coefficient's size taken as at least 86 μV/K and at most 500.", "The undoped values hang on the gap, and the coefficient above all on the assumption that electrons and holes have the same relaxation time. At 900 K the two sets disagree even in its sign, so the bands alone don't settle it. At 900 K they hold only for a perfect crystal, since a real one's defects can outnumber so few carriers. At 300 and 600 K so few carriers cross the gap that they aren't given."]}, "run_times": {"this_property": ["r²SCAN+SOC single point with band energies, 4 runs (22 atoms, 24 k-points): from 32 s (bands at 19 k-points) to 6.7 min (bands at 204 k-points) on 16 vCPUs, summing to 11 min.", "BoltzTraP2, band interpolation and Boltzmann transport, 3 runs (22 atoms, 34 bands): from 31 s (357 irreducible k-points) to 36 s (237 irreducible k-points) on 4 vCPUs (AMD EPYC), summing to 98 s.", "Together these used 3.0 vCPU-hours."]}}